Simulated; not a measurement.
{"material": "amorphous SiO₂/largely crystalline HfO₂ with an oxide layer of 50% Al and 50% Ca, at 3.6×10¹⁴ cations/cm²", "family": "thinner and thicker dipole layers between amorphous silica and largely crystalline hafnia", "design": {"dopant": "Al", "codopant": "Ca", "share": 50, "cations": 4}, "added_cations_1e14_per_cm2": {"Al": 1.81, "Ca": 1.81}, "method": "Learned potentials made this structure. NEP89 quenched the two films, and PET-MAD relaxed them, and then, with every mass set to 25 u, melted the middle of the stack at 5000 K, held it at 3200 K for 4.5 ps, cooled it to 1400 K in 9 ps and then to 100 K, and relaxed it. r²SCAN at 500 eV (PAW, Γ point, dipole correction) then relaxed it for up to 12 steps, towards 0.12 eV/Å. Atoms tagged 0 stayed where the potentials put them, and those tagged 2 moved as one body. The undoped stacks' and crystalline oxides' values were calculated beforehand in the DFT code, with the same PAW files. A threshold shift is the vacuum step of a blank, which is the same stack with a layer of HfO₂, less this stack's. The blank's layer has as many cations as this one. What HSE06 adds to the blank is taken from a blank with eight. No cell was tested for whether bonds still join the silica to the hafnia.", "check_against_measurements": "At this dose the method failed its check. With La, Al and Y, mean shifts from the blank were 0.165 V off, where predicting no shift gives 0.166, though the three came out in the measured order. From the stack with no layer, which wasn't the check's zero, they were 0.05 V off. The measured values were interpolated or scaled from other doses, and the other elements and quantities are unchecked at this one. Measured with Al alone, in other stacks: +40 mV for each 10¹⁴/cm² (Suarez-Segovia et al., IEEE Electron Device Letters), and +0.12 V for 0.56 nm of its oxide (Zheng et al., IEEE Transactions on Electron Devices, 2022). No measured shift was compared for Ca.", "limits": "There is no silicon channel, gate metal or fixed charge, and the layer was put at the interface by hand. The potentials have no explicit long-range electrostatics. PET-MAD's energies favour large dipoles more than r²SCAN's do, so it probably exaggerates differences between layers. The slab's free faces can set its gap. The melt's height is fixed by an assumed volume for each oxide, which the added thickness mostly repeats.", "note": "This is one small glass. Its step scatters from glass to glass by 0.6 to 1.2 V, depending on the layer, so only the mean of many is a prediction. A state's shares are as the DFT code divides it among the atoms, and another division would give other shares.", "zero_of_the_shifts": "The blank only adds HfO₂ to HfO₂, which should shift nothing, yet its vacuum step lies 0.21 ± 0.05 V from that of the stack with no layer, for an unknown cause. So the zero of these shifts is unsure by about that much, and those from the blank were mostly more negative than the measured ones.", "threshold_shift_of_all_cells_V": {"mean": -0.305, "standard_error": 0.076, "cells": 128, "mean_from_the_stack_with_no_layer": -0.091}, "r2SCAN": {"vacuum_step_hafnia_less_silica_eV": -2.544, "slab_gap_eV": 2.91, "highest_filled_state_shares": {"O": 0.94, "Si": 0.04, "Hf": 0.0, "Ca": 0.02, "Al": 0.0}, "lowest_empty_state_shares": {"O": 0.36, "Si": 0.01, "Hf": 0.62, "Ca": 0.0, "Al": 0.0}, "threshold_shift_V": 0.228, "largest_force_left_eV_per_angstrom": 0.051, "dopants": {"Al": {"effective_coordination_number": 3.9, "oxygen_bond_angstrom": 1.793, "share_of_its_oxygens_on_Si": 0.62, "share_of_its_oxygens_on_Hf": 0.38}, "Ca": {"effective_coordination_number": 4.59, "oxygen_bond_angstrom": 2.343, "share_of_its_oxygens_on_Si": 0.4, "share_of_its_oxygens_on_Hf": 0.7}}, "Si_O_Si_bridges": 40, "oxygens_on_one_Si": 16, "O_O_bonds": 0}, "structure_from_the_learned_potentials": {"cell_angstrom": [10.5, 10.5, 28.0], "elements": "O O Si O Si O O O O O Si Si O O O O O O O Si O O Si O O O O O Si O O O O Si O Si O Si O O Si O O O Si O O O Si O Si Si Si Si Si O O O O O O O O O Si Si Si Si O Si O Si Hf O O O Hf Hf O O O O O O Hf Hf O O O O O O O O O O O O O O O Hf Hf O O Hf Hf O O Hf Hf O O O Hf O O Hf Hf Hf O Hf O O O O O Hf O O Hf Hf O Hf O O O O Hf Hf O O Hf Hf Ca O O Ca O Al Al O O", "tags": "000100110111100000111011001101010000010101100100101111111100111110000000112212212121222121111221222222112111122221221122112121122211211112121112111111111", "positions_angstrom": [[3.497, 2.172, 6.51], [4.709, 10.22, 8.837], [0.591, 2.062, 8.872], [7.356, 2.506, 9.588], [2.102, 1.363, 6.52], [1.678, 7.81, 5.412], [1.396, 9.608, 16.714], [3.174, 1.026, 10.544], [9.574, 1.588, 8.528], [8.752, 0.512, 10.744], [6.772, 3.969, 9.966], [8.416, 3.985, 12.355], [5.446, 3.886, 10.95], [1.025, 2.388, 5.855], [9.637, 4.157, 6.603], [4.038, 8.484, 6.064], [7.383, 0.137, 8.479], [5.687, 0.768, 6.67], [3.932, 5.952, 10.474], [3.983, 4.606, 11.242], [4.047, 8.916, 15.572], [10.448, 8.305, 9.145], [4.619, 0.996, 9.845], [7.965, 4.556, 10.89], [1.365, 6.654, 7.793], [8.922, 6.267, 8.224], [8.584, 7.542, 10.931], [2.398, 7.993, 10.048], [2.509, 8.99, 6.17], [7.876, 0.421, 13.024], [2.26, 10.498, 5.645], [5.039, 8.294, 10.878], [4.19, 7.248, 8.441], [8.236, 1.189, 9.347], [9.948, 6.637, 5.877], [6.011, 10.142, 7.811], [7.526, 5.428, 6.183], [3.967, 7.5, 10.036], [5.747, 3.474, 6.585], [10.383, 7.519, 13.702], [4.978, 2.168, 7.125], [9.405, 2.656, 12.267], [10.478, 6.099, 10.682], [4.911, 2.234, 8.768], [9.001, 5.64, 6.732], [1.192, 6.392, 16.546], [5.216, 6.1, 6.545], [1.629, 1.094, 8.069], [2.242, 2.207, 11.121], [0.963, 3.523, 8.232], [4.46, 7.573, 16.355], [9.553, 6.985, 9.653], [1.429, 0.937, 13.613], [3.592, 2.276, 16.968], [4.027, 10.367, 14.823], [2.861, 3.601, 10.674], [9.078, 6.454, 16.101], [0.092, 0.352, 12.831], [6.573, 4.87, 8.638], [2.074, 9.091, 7.723], [3.843, 1.005, 15.976], [5.658, 0.962, 11.114], [0.792, 2.008, 10.452], [0.951, 1.518, 15.017], [9.223, 1.034, 12.232], [6.244, 4.941, 7.031], [4.938, 7.596, 7.073], [1.471, 7.997, 8.718], [6.199, 8.6, 7.345], [1.042, 6.544, 6.194], [1.518, 5.007, 5.91], [0.704, 3.779, 6.63], [9.814, 5.817, 17.971], [3.312, 3.804, 16.398], [6.248, 6.42, 20.773], [9.748, 3.897, 20.583], [6.288, 4.221, 18.373], [7.998, 5.305, 21.065], [7.994, 9.184, 22.518], [7.997, 5.307, 18.891], [6.248, 3.896, 20.581], [7.413, 2.409, 18.302], [2.748, 6.42, 20.774], [9.189, 9.371, 16.118], [4.498, 5.306, 21.065], [0.996, 0.057, 21.05], [8.001, 6.745, 22.585], [7.958, 10.361, 18.945], [9.747, 1.177, 20.765], [5.987, 5.516, 14.157], [2.689, 10.392, 13.879], [10.002, 3.943, 17.201], [4.51, 5.171, 18.704], [4.495, 9.185, 22.522], [4.498, 6.744, 22.588], [1.14, 5.202, 18.867], [6.245, 9.148, 20.569], [4.496, 3.931, 22.534], [9.748, 6.422, 20.763], [4.496, 1.489, 22.579], [9.748, 9.151, 20.567], [6.249, 7.895, 22.155], [7.568, 10.101, 15.07], [6.4, 10.278, 16.665], [2.748, 9.146, 20.568], [4.375, 4.533, 14.494], [8.484, 2.791, 16.655], [10.115, 7.813, 18.094], [3.797, 6.195, 15.791], [0.997, 5.305, 21.063], [9.748, 7.893, 22.15], [0.998, 3.931, 22.535], [0.997, 1.489, 22.581], [7.16, 3.292, 13.072], [2.748, 7.894, 22.156], [2.747, 1.172, 20.763], [4.711, 2.653, 14.022], [6.208, 0.699, 18.312], [9.748, 2.638, 22.163], [6.247, 2.638, 22.161], [2.179, 1.8, 17.636], [9.701, 9.722, 18.222], [7.996, 3.931, 22.537], [9.97, 1.229, 17.416], [2.746, 3.896, 20.58], [7.069, 4.324, 16.523], [4.365, 10.409, 18.839], [4.496, 0.056, 21.049], [0.993, 6.744, 22.585], [6.247, 1.172, 20.767], [6.038, 1.721, 12.941], [2.748, 5.557, 17.559], [7.997, 1.489, 22.583], [2.704, 9.425, 18.409], [8.962, 5.307, 13.117], [3.599, 4.883, 12.789], [7.403, 8.24, 14.12], [0.996, 9.184, 22.521], [0.045, 7.802, 15.625], [7.997, 0.059, 21.05], [4.937, 2.422, 17.892], [1.004, 10.34, 19.033], [7.284, 6.551, 15.131], [2.747, 2.638, 22.159], [6.914, 8.903, 11.687], [8.009, 1.549, 15.265], [3.52, 7.638, 17.774], [0.496, 2.77, 18.913], [2.056, 2.117, 12.71], [1.006, 0.875, 16.59], [9.741, 6.668, 12.218], [5.479, 0.018, 14.072], [6.037, 7.328, 16.498]]}, "structure_after_r2SCAN": {"cell_angstrom": [10.5, 10.5, 28.0], "elements": "O O Si O Si O O O O O Si Si O O O O O O O Si O O Si O O O O O Si O O O O Si O Si O Si O O Si O O O Si O O O Si O Si Si Si Si Si O O O O O O O O O Si Si Si Si O Si O Si Hf O O O Hf Hf O O O O O O Hf Hf O O O O O O O O O O O O O O O Hf Hf O O Hf Hf O O Hf Hf O O O Hf O O Hf Hf Hf O Hf O O O O O Hf O O Hf Hf O Hf O O O O Hf Hf O O Hf Hf Ca O O Ca O Al Al O O", "tags": "000100110111100000111011001101010000010101100100101111111100111110000000112212212121222121111221222222112111122221221122112121122211211112121112111111111", "positions_angstrom": [[3.497, 2.172, 6.51], [4.709, 10.22, 8.837], [0.591, 2.062, 8.872], [7.337, 2.484, 9.581], [2.102, 1.363, 6.52], [1.678, 7.81, 5.412], [1.146, 9.252, 16.406], [3.203, 0.994, 10.548], [9.574, 1.588, 8.528], [8.717, 0.448, 10.698], [6.738, 3.942, 9.944], [8.341, 3.867, 12.325], [5.405, 3.907, 10.89], [1.025, 2.388, 5.855], [9.637, 4.157, 6.603], [4.038, 8.484, 6.064], [7.383, 0.137, 8.479], [5.687, 0.768, 6.67], [3.874, 5.979, 10.542], [3.92, 4.559, 11.158], [3.817, 8.558, 15.314], [10.448, 8.305, 9.145], [4.654, 0.991, 9.859], [7.953, 4.484, 10.875], [1.365, 6.654, 7.793], [8.922, 6.267, 8.224], [8.532, 7.485, 10.849], [2.377, 7.997, 10.051], [2.509, 8.99, 6.17], [7.954, 0.176, 12.985], [2.26, 10.498, 5.645], [4.999, 8.314, 10.852], [4.19, 7.248, 8.441], [8.236, 1.189, 9.347], [9.948, 6.637, 5.877], [6.011, 10.142, 7.811], [7.526, 5.428, 6.183], [3.935, 7.501, 10.03], [5.747, 3.474, 6.585], [10.248, 7.402, 13.574], [4.978, 2.168, 7.125], [9.351, 2.54, 12.306], [10.434, 6.047, 10.653], [4.911, 2.234, 8.768], [9.001, 5.64, 6.732], [1.012, 6.075, 16.291], [5.216, 6.1, 6.545], [1.629, 1.094, 8.069], [2.25, 2.176, 11.073], [0.963, 3.523, 8.232], [4.301, 7.254, 16.134], [9.559, 6.969, 9.613], [1.407, 0.77, 13.421], [3.32, 1.92, 16.729], [3.88, 10.025, 14.597], [2.838, 3.55, 10.524], [8.85, 6.18, 15.901], [0.118, 0.202, 12.592], [6.573, 4.87, 8.638], [2.074, 9.091, 7.723], [3.654, 0.632, 15.786], [5.696, 0.933, 11.135], [0.78, 1.982, 10.448], [0.837, 1.259, 14.829], [9.216, 0.902, 12.177], [6.244, 4.941, 7.031], [4.938, 7.596, 7.073], [1.471, 7.997, 8.718], [6.199, 8.6, 7.345], [1.042, 6.544, 6.194], [1.518, 5.007, 5.91], [0.704, 3.779, 6.63], [9.492, 5.487, 17.72], [3.01, 3.454, 16.2], [5.935, 6.037, 20.491], [9.435, 3.514, 20.302], [5.979, 3.865, 18.114], [7.685, 4.922, 20.784], [7.681, 8.801, 22.237], [7.686, 4.959, 18.628], [5.935, 3.512, 20.3], [7.138, 2.066, 18.035], [2.434, 6.036, 20.493], [8.918, 9.048, 15.938], [4.184, 4.922, 20.783], [0.683, -0.326, 20.769], [7.688, 6.362, 22.304], [7.653, 10.018, 18.694], [9.434, 0.793, 20.483], [5.786, 5.278, 13.895], [2.595, 10.156, 13.615], [9.642, 3.626, 16.919], [4.222, 4.826, 18.493], [4.182, 8.802, 22.241], [4.185, 6.361, 22.307], [0.828, 4.831, 18.592], [5.932, 8.765, 20.288], [4.183, 3.548, 22.253], [9.435, 6.039, 20.482], [4.182, 1.106, 22.298], [9.435, 8.768, 20.286], [5.935, 7.511, 21.874], [7.319, 9.715, 14.879], [6.142, 9.831, 16.477], [2.434, 8.762, 20.287], [4.23, 4.263, 14.362], [8.118, 2.468, 16.364], [9.93, 7.483, 17.85], [3.637, 5.848, 15.638], [0.683, 4.922, 20.782], [9.435, 7.51, 21.869], [0.685, 3.548, 22.254], [0.684, 1.105, 22.3], [7.092, 3.172, 13.029], [2.434, 7.511, 21.874], [2.434, 0.789, 20.482], [4.655, 2.384, 14.023], [5.909, 0.352, 18.044], [9.434, 2.255, 21.882], [5.934, 2.254, 21.88], [1.924, 1.396, 17.407], [9.387, 9.37, 17.992], [7.683, 3.548, 22.256], [9.664, 0.872, 17.094], [2.433, 3.512, 20.298], [6.717, 3.962, 16.259], [4.07, 10.063, 18.583], [4.183, -0.327, 20.768], [0.68, 6.361, 22.304], [5.934, 0.789, 20.486], [6.08, 1.519, 13.064], [2.492, 5.216, 17.326], [7.684, 1.106, 22.302], [2.432, 9.085, 18.132], [8.768, 5.246, 13.106], [3.425, 4.644, 12.699], [7.239, 7.993, 13.8], [0.683, 8.8, 22.24], [-0.104, 7.545, 15.49], [7.684, -0.324, 20.768], [4.647, 2.087, 17.677], [0.702, 9.99, 18.741], [7.17, 6.274, 14.739], [2.434, 2.255, 21.878], [6.911, 8.932, 11.461], [7.306, 1.288, 15.034], [3.335, 7.336, 17.544], [0.181, 2.439, 18.593], [2.052, 2.045, 12.666], [0.74, 0.516, 16.344], [9.597, 6.584, 12.125], [5.339, -0.333, 13.882], [5.888, 7.025, 16.166]]}, "run_times": ["melt and quench of 2 cells with the learned potential PET-MAD, 64 runs (153 atoms): 3,004 to 7,152 s each on 4 vCPUs (AMD EPYC).", "r²SCAN relaxation, 128 runs (153 atoms): 80 to 699 s each on 16 vCPUs (AMD EPYC, Intel Xeon).", "HSE06 single point, 4 runs (153 atoms): 375 to 753 s each on 16 vCPUs (AMD EPYC, Intel Xeon)."]}